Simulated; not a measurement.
{"formula": "BaB2Br8", "space_group": "C2/c", "property": "orbital make-up of the electronic states", "method": {"name": "r²SCAN+rVV10, with Löwdin's projections of the states", "program": "our DFT code", "known_error": "In our tests on 61 crystals, our DFT code and VASP agreed within 0.05 eV on a centre and 1 point on a share nine times in ten, but another choice of orbitals often changes a share by 10 to 60% of itself, and typically moves a centre by 0.1 eV, or by 0.3 for an early metal's d and 0.7 for a metal's p."}, "notes": ["Our DFT code projects the states on free atoms' orbitals, made orthogonal by Löwdin's method, and our own script averages over energy, so counts and shares are approximate.", "A shell's centre is the mean energy of the middle 80% of its filled states, over all its element's atoms, and its marks are the means around their 10% and 90% points. Its count includes its share of the bonds, so a formally empty shell has one too.", "Energies are from the valence-band top, and states are counted down to −17 eV. A shell may have gaps between its marks, so its centre is a mean and needn't be a level. Weight in a distant band can pull a mark far out, and the centre too.", "The shares of the highest filled and the lowest empty state are means over any states that are degenerate with them. Those within 0.3 eV can differ, since a flatter band nearby can outweigh that state.", "The rest of the states lies in shells that aren't named, such as most elements' outer s, or in no orbital, as between the atoms. Most metals' empty p shells aren't projected on, so their neighbours' counts and shares take in part of that weight.", "The empty d shell of Ba is projected on for the shares, and not for the counts.", "The d shell of Ba is wide enough to take in part of the neighbours' states, so its weight in the filled states can be too high.", "These states are calculated without spin–orbit coupling, which would split Ba 5p and Br 4p.", "The remaining notes are on the crystal's structure and ground state.", "The gap of a halide in r²SCAN+rVV10 is typically 25 to 35% too narrow, by our tests."], "caution": "The crystal's structure or ground state is in some doubt; see the notes after the results.", "values": {"filled_shells": {"Ba 5p": {"electrons_per_atom": 6.0, "centre_eV": -11.84, "lower_mark_eV": -12.0, "upper_mark_eV": -11.8}, "B 2p": {"electrons_per_atom": 2.2, "centre_eV": null, "lower_mark_eV": null, "upper_mark_eV": -3.3}, "Br 4p": {"electrons_per_atom": 5.3, "centre_eV": -1.79, "lower_mark_eV": -4.5, "upper_mark_eV": -0.3}}, "shares_within_0.3_eV_of_the_valence_band_top_percent": {"Br 4p": 98, "the rest": 1}, "shares_within_0.3_eV_of_the_conduction_band_bottom_percent": {"Ba 5d": 43, "Br 4p": 19, "B 2p": 5, "the rest": 34}, "shares_of_the_highest_filled_state_percent": {"Br 4p": 99, "the rest": 1}, "shares_of_the_lowest_empty_state_percent": {"Ba 5d": 34, "Br 4p": 22, "B 2p": 6, "the rest": 39}}, "structure": {"cell": {"a": 16.367, "b": 9.764, "c": 10.709, "beta": 128.89}, "sites": [["Ba", "4e", 0, 0.0357, 0.25], ["B", "8f", 0.1029, 0.2671, 0.0678], ["Br", "8f", 0.0517, 0.1956, 0.5765], ["Br", "8f", 0.1099, 0.4435, -0.0119], ["Br", "8f", 0.1512, 0.2836, 0.2953], ["Br", "8f", 0.1939, 0.1232, 0.0707]], "relaxed_in": "r²SCAN+rVV10", "starting_structure": "a calculated one from the Alexandria database"}, "ground_state": {"method": "r²SCAN+rVV10", "program": "our DFT code", "energy_above_hull_meV_per_atom": 36, "magnetic_order": "none"}, "notes_on_the_results": {"notes": ["Part of B 2p lies far down, among the s bands, which pull its lower mark down to −14.3 eV, and can pull its centre too, which comes out at −6.42 eV, so neither is given as a value.", "The highest energy at which Ba 5p holds most of the states is −11.74 eV, and the next band begins 4.90 eV above that.", "The remaining notes are on the crystal's structure and ground state.", "The crystal's relaxation moved far from the starting structure."]}, "run_times": {"this_property": ["Our DFT code, r²SCAN+rVV10 single point with density of states, 2 runs (22 atoms, 4×4×4 k-mesh, 8×8×8 k-mesh for the density of states): 1.7 min each on 16 vCPUs (Intel Xeon).", "Of these, the runs added for the analysis of the shells (methods run: r²SCAN+rVV10) used 27 vCPU-minutes.", "Of these, the runs added for the analysis of the band edges (methods run: r²SCAN+rVV10) used 27 vCPU-minutes.", "A calculation may also rest on runs that weren't added for it."]}}